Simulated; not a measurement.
{"material": "amorphous Ga₀.₉Ta₀.₁O₁.₆ on monolayer MoSe₂", "family": "amorphous insulators on monolayer channels", "design": {"channel": "MoSe2", "host": "Ga", "guest": "Ta", "share": 0.1, "nitrogen": 0}, "what": "one periodic stack of amorphous Ga₀.₉Ta₀.₁O₁.₆ and monolayer MoSe₂, with two interfaces", "formula": "Ga49Mo12Ta5H8O90Se24", "method": "A stack is periodic, with one perfect trigonal prismatic sheet of 12 formula units between the two faces of a film of the insulator. The film was melted and quenched alone by the learned potential PET-MAD, with every mass set to 25 u, and four hydrogens on each face, which extra anions balance (two H₂O in an oxide). Restraints kept it within 21 Å, the anions apart, and each hydrogen on an anion near its face. That potential, with D3's dispersion, laid the sheet on the film and set the stack's height. Then r²SCAN+rVV10 relaxed its atoms for up to about eight steps at Γ, and r²SCAN at one other k-point lined up the sheet and the film's middle by the potentials at their atoms. The insulator's edges are medians over 6 cells of the glass alone, which PET-MAD quenched and r²SCAN relaxed. They are from PBE0 with 1/ε∞ of exact exchange, in one snapshot of PET-MAD's zero-point and 300 K vibrations. The sheet is cut from the 2H crystal, as r²SCAN+rVV10 relaxes that. Its edges are the free sheet's in HSE06, each moved as spin–orbit coupling moves r²SCAN's. The code is our DFT code, but for the crystal, the spin–orbit shifts and the glass's ε∞, which are VASP's.", "check_against_measurements": {"summary": "This method failed its check, against 20 barriers for holes by photoemission on MoS₂ and WS₂ of one or more layers. A change of insulator was 1.31 eV off (root mean square), where 0.5 was allowed and predicting no change gives 1.28. The values were 1.0 eV off, and the worst, one each of TiO₂ and ZnO, 2.5 eV. Three changes of channel on silica were 0.95 eV off, against 0.57. Six conduction edges by internal photoemission were from 0.4 eV too low to 1.4 eV too high. These figures are from before hydrogen was tethered to the anions in the melt. The channel's gap, which the barrier for electrons subtracts, is unchecked, as are the density, the permittivity and the bonds.", "properties": {}}, "caveats": ["The barriers rest on the dipoles of the film's faces, which the potential and the assumed amount of hydrogen set, and the standard errors leave that out. The potential feels no long-range field, and nothing keeps a film unpolarised. So a stack's barriers are for the film's middle, between faces whose own can differ by 2 eV. An insulator that is grown on a sheet may meet it quite differently, and its screening of the sheet's gap isn't included.", "A stack has a gap if r²SCAN gives it over 0.3 eV at its one k-point. The others are averaged in, and the mean is unsound if they are the majority.", "By our own rule, a cell is partly crystallised if its cations' strongest Bragg peak is over half a perfect crystal's. Glassy ones have 0.15 to 0.4 of it, and some lie between.", "The hybrid's gaps of these glasses can miss those of real films by about 2 eV either way. Silica's is 9.9 eV against a measured 8.9 (Afanas'ev and Stesmans, 2000).", "The quick quench leaves defects in some films, such as molecules of water, or silicon with under four anions."], "this_stack": {"electron_barrier_ev": -0.005, "hole_barrier_ev": 3.205, "r2scan_gap_at_one_k_point_ev": 1.637}, "mean_of_all_stacks": {"electron_barrier_ev": 0.039, "hole_barrier_ev": 3.161, "percent_with_a_gap": 100.0}, "partly_crystallised": false, "strongest_bragg_peak_of_the_cations": 0.311, "closest_pair_across_without_hydrogen": {"atoms": "Se–O", "angstrom": 2.95}, "hydrogens_on_no_anion": 0, "oxygens_with_two_or_more_hydrogens": 0, "quench_ps": 15.0, "structure_from_learned_potential": {"lattice_angstrom": [[11.46, 0.0, 0.0], [-5.73, 9.924, 0.0], [0.0, 0.0, 25.788]], "sites_fractional": [["Mo", 0.1487, 0.6351, 0.0557], ["Se", 0.8152, 0.3031, 0.9915], ["Se", 0.8167, 0.3024, 0.1199], ["Mo", 0.316, 0.97, 0.0556], ["Se", 0.9823, 0.6359, 0.9918], ["Se", 0.9834, 0.6356, 0.1205], ["Mo", 0.1483, 0.135, 0.0559], ["Se", 0.8171, 0.8027, 0.9916], ["Se", 0.8143, 0.802, 0.1197], ["Mo", 0.3145, 0.4682, 0.0546], ["Se", 0.9829, 0.1355, 0.9911], ["Se", 0.9822, 0.137, 0.1195], ["Mo", 0.4831, 0.8032, 0.0549], ["Se", 0.1485, 0.4693, 0.9906], ["Se", 0.1485, 0.4676, 0.1189], ["Mo", 0.4832, 0.302, 0.0562], ["Se", 0.148, 0.9682, 0.9919], ["Se", 0.149, 0.9693, 0.1203], ["Mo", 0.6493, 0.6353, 0.0553], ["Se", 0.316, 0.3002, 0.9925], ["Se", 0.3151, 0.303, 0.1196], ["Mo", 0.8162, 0.9697, 0.0556], ["Se", 0.4829, 0.6357, 0.9908], ["Se", 0.4806, 0.6349, 0.1178], ["Mo", 0.6498, 0.1363, 0.0558], ["Se", 0.3149, 0.8025, 0.9914], ["Se", 0.3169, 0.8033, 0.1191], ["Mo", 0.8163, 0.4694, 0.0562], ["Se", 0.483, 0.1362, 0.9917], ["Se", 0.483, 0.1354, 0.1202], ["Mo", 0.9825, 0.8019, 0.0564], ["Se", 0.6494, 0.4682, 0.9917], ["Se", 0.6491, 0.4698, 0.1202], ["Mo", 0.9823, 0.3024, 0.055], ["Se", 0.6502, 0.9705, 0.9911], ["Se", 0.649, 0.969, 0.1195], ["Ta", 0.5878, 0.7588, 0.5892], ["Ta", 0.6063, 0.9264, 0.708], ["Ga", 0.848, 0.6854, 0.6671], ["Ga", 0.097, 0.3502, 0.2896], ["O", 0.8244, 0.3696, 0.5429], ["O", 0.0378, 0.9513, 0.3096], ["O", 0.3278, 0.1481, 0.8932], ["O", 0.6171, 0.1109, 0.5734], ["Ga", 0.1477, 0.8813, 0.3276], ["O", 0.3771, 0.0525, 0.5708], ["Ga", 0.273, 0.2541, 0.8635], ["Ga", 0.8243, 0.0824, 0.7861], ["O", 0.3677, 0.0515, 0.7911], ["O", 0.6681, 0.901, 0.6403], ["Ga", 0.7097, 0.5944, 0.3243], ["O", 0.1273, 0.0402, 0.7607], ["O", 0.2892, 0.5292, 0.4272], ["O", 0.6393, 0.0228, 0.7849], ["O", 0.5193, 0.0222, 0.4711], ["O", 0.6521, 0.0017, 0.2623], ["O", 0.119, 0.0617, 0.5807], ["O", 0.5773, 0.7674, 0.4455], ["Ga", 0.2689, 0.9955, 0.8563], ["Ga", 0.2699, 0.5887, 0.3642], ["Ta", 0.5351, 0.4052, 0.6677], ["Ga", 0.8663, 0.7391, 0.5367], ["Ga", 0.9972, 0.6426, 0.7437], ["Ga", 0.8938, 0.8929, 0.3592], ["Ga", 0.3308, 0.1669, 0.7498], ["O", 0.3046, 0.4194, 0.8862], ["O", 0.5073, 0.2903, 0.7212], ["O", 0.8912, 0.9914, 0.2286], ["O", 0.5418, 0.5233, 0.4333], ["O", 0.4242, 0.3327, 0.605], ["O", 0.0624, 0.5721, 0.5854], ["Ga", 0.4425, 0.5884, 0.4698], ["Ga", 0.4616, 0.9609, 0.8005], ["Ga", 0.6821, 0.1018, 0.3179], ["Ga", 0.0228, 0.9787, 0.8199], ["O", 0.8477, 0.6131, 0.5919], ["O", 0.7761, 0.5986, 0.4898], ["O", 0.294, 0.7666, 0.3906], ["O", 0.0092, 0.1178, 0.6534], ["O", 0.7689, 0.9314, 0.3321], ["O", 0.9615, 0.2426, 0.8077], ["Ga", 0.6074, 0.9407, 0.4344], ["O", 0.5312, 0.4625, 0.3268], ["O", 0.7905, 0.0602, 0.4435], ["Ga", 0.1866, 0.3376, 0.4612], ["O", 0.0582, 0.8202, 0.5367], ["O", 0.3336, 0.9713, 0.3079], ["O", 0.7886, 0.8129, 0.582], ["O", 0.8075, 0.2335, 0.3602], ["O", 0.9683, 0.8647, 0.6549], ["O", 0.4144, 0.498, 0.2329], ["O", 0.4261, 0.2539, 0.2392], ["Ga", 0.0321, 0.0891, 0.2736], ["O", 0.3014, 0.447, 0.5129], ["Ga", 0.1627, 0.087, 0.4301], ["O", 0.9906, 0.0409, 0.401], ["O", 0.8484, 0.8472, 0.4821], ["O", 0.0891, 0.8852, 0.8531], ["O", 0.0841, 0.1441, 0.857], ["O", 0.0166, 0.4444, 0.2612], ["O", 0.2806, 0.8271, 0.5083], ["O", 0.1667, 0.2539, 0.2495], ["Ta", 0.8861, 0.4751, 0.6111], ["Ga", 0.7299, 0.7367, 0.7721], ["Ga", 0.109, 0.9433, 0.7017], ["O", 0.2586, 0.1121, 0.6788], ["O", 0.1462, 0.9054, 0.4004], ["O", 0.8448, 0.9271, 0.8019], ["O", 0.9103, 0.554, 0.6802], ["Ga", 0.1163, 0.6929, 0.5339], ["O", 0.5456, 0.6136, 0.5366], ["Ga", 0.2604, 0.4828, 0.6742], ["O", 0.882, 0.2963, 0.6278], ["O", 0.2637, 0.4544, 0.3172], ["O", 0.3829, 0.9163, 0.8677], ["O", 0.0708, 0.6274, 0.4653], ["O", 0.6571, 0.3571, 0.6265], ["Ga", 0.9971, 0.4652, 0.4289], ["O", 0.8036, 0.4936, 0.3286], ["Ga", 0.7073, 0.6907, 0.4451], ["Ga", 0.5401, 0.2237, 0.5797], ["O", 0.0872, 0.7247, 0.2933], ["O", 0.541, 0.2706, 0.405], ["Ga", 0.3009, 0.7838, 0.7029], ["O", 0.5142, 0.8357, 0.5485], ["O", 0.796, 0.0938, 0.7134], ["O", 0.4396, 0.6143, 0.623], ["O", 0.2215, 0.3653, 0.618], ["O", 0.7967, 0.7161, 0.3809], ["O", 0.2206, 0.6122, 0.6842], ["O", 0.4563, 0.9143, 0.6696], ["O", 0.3969, 0.7168, 0.3141], ["Ga", 0.7386, 0.4239, 0.4926], ["O", 0.2814, 0.276, 0.4216], ["Ga", 0.2057, 0.8047, 0.4398], ["Ga", 0.4487, 0.3687, 0.3885], ["O", 0.1487, 0.8043, 0.7172], ["O", 0.2867, 0.0675, 0.4748], ["Ga", 0.3506, 0.3544, 0.2825], ["Ga", 0.2086, 0.9996, 0.541], ["Ga", 0.0727, 0.412, 0.7762], ["Ga", 0.4736, 0.1569, 0.4615], ["Ga", 0.4197, 0.4785, 0.7757], ["Ga", 0.7105, 0.3288, 0.3689], ["O", 0.0213, 0.5356, 0.7863], ["O", 0.4205, 0.8198, 0.7581], ["Ga", 0.1953, 0.1945, 0.6321], ["Ga", 0.432, 0.1612, 0.2995], ["O", 0.7417, 0.7205, 0.2758], ["O", 0.8741, 0.7151, 0.7448], ["O", 0.6075, 0.2156, 0.3106], ["O", 0.0909, 0.3548, 0.7111], ["Ga", 0.9449, 0.2234, 0.6773], ["Ga", 0.3811, 0.4633, 0.5753], ["O", 0.5634, 0.2921, 0.5114], ["Ga", 0.9828, 0.5524, 0.3114], ["O", 0.3945, 0.447, 0.7035], ["Ga", 0.7981, 0.1905, 0.5677], ["O", 0.8673, 0.0786, 0.5544], ["O", 0.09, 0.1464, 0.4859], ["Ga", 0.4601, 0.9594, 0.5401], ["O", 0.5865, 0.5901, 0.8008], ["Ga", 0.9298, 0.9803, 0.6059], ["O", 0.9874, 0.1894, 0.3214], ["O", 0.6657, 0.5862, 0.6713], ["Ga", 0.9043, 0.0306, 0.4874], ["O", 0.8125, 0.4034, 0.4318], ["O", 0.022, 0.3176, 0.4371], ["Ga", 0.4058, 0.872, 0.338], ["Ga", 0.4016, 0.6529, 0.248], ["O", 0.637, 0.7926, 0.7301], ["O", 0.2433, 0.6311, 0.2209], ["O", 0.5656, 0.7679, 0.2201], ["Ga", 0.9177, 0.1687, 0.3903], ["Ta", 0.7235, 0.8771, 0.2599], ["O", 0.3421, 0.2976, 0.7962], ["O", 0.0726, 0.5141, 0.363], ["O", 0.5647, 0.9831, 0.3697], ["O", 0.333, 0.2238, 0.3327], ["O", 0.2614, 0.4922, 0.7959], ["H", 0.0929, 0.5125, 0.2391], ["H", 0.5067, 0.531, 0.2225], ["H", 0.3713, 0.2064, 0.2097], ["H", 0.2286, 0.7003, 0.2358], ["H", 0.269, 0.4837, 0.8339], ["H", 0.0412, 0.194, 0.8401], ["H", 0.3386, 0.8216, 0.8761], ["H", 0.3943, 0.4746, 0.8997]]}, "structure_after_r2scan": {"lattice_angstrom": [[11.46, 0.0, 0.0], [-5.73, 9.924, 0.0], [0.0, 0.0, 25.788]], "sites_fractional": [["Mo", 0.1147, 0.6234, 0.0543], ["Se", 0.781, 0.291, 0.99], ["Se", 0.783, 0.2913, 0.1192], ["Mo", 0.2814, 0.9586, 0.0544], ["Se", 0.9479, 0.6241, 0.9902], ["Se", 0.949, 0.6238, 0.1192], ["Mo", 0.114, 0.1229, 0.0547], ["Se", 0.7824, 0.7909, 0.9902], ["Se", 0.7816, 0.7906, 0.1192], ["Mo", 0.2804, 0.4566, 0.054], ["Se", 0.9479, 0.1233, 0.9898], ["Se", 0.9483, 0.1254, 0.1186], ["Mo", 0.449, 0.7923, 0.0541], ["Se", 0.1147, 0.4573, 0.9892], ["Se", 0.1141, 0.456, 0.1184], ["Mo", 0.4488, 0.2906, 0.0549], ["Se", 0.1143, 0.9571, 0.9899], ["Se", 0.1149, 0.9577, 0.1196], ["Mo", 0.6154, 0.6242, 0.0545], ["Se", 0.281, 0.2884, 0.9911], ["Se", 0.2809, 0.2906, 0.119], ["Mo", 0.7816, 0.9574, 0.0547], ["Se", 0.4489, 0.6247, 0.9901], ["Se", 0.4466, 0.6239, 0.1174], ["Mo", 0.6162, 0.1242, 0.055], ["Se", 0.281, 0.7913, 0.99], ["Se", 0.2817, 0.792, 0.1182], ["Mo", 0.7816, 0.4576, 0.0547], ["Se", 0.4504, 0.1248, 0.9907], ["Se", 0.4488, 0.1237, 0.1191], ["Mo", 0.9488, 0.7909, 0.0549], ["Se", 0.6147, 0.4571, 0.9901], ["Se", 0.6152, 0.4581, 0.1194], ["Mo", 0.9483, 0.2909, 0.0538], ["Se", 0.6162, 0.9587, 0.9899], ["Se", 0.6152, 0.9573, 0.1193], ["Ta", 0.5974, 0.7628, 0.5893], ["Ta", 0.6146, 0.9326, 0.7089], ["Ga", 0.8572, 0.6892, 0.6667], ["Ga", 0.1015, 0.3497, 0.2901], ["O", 0.8337, 0.3742, 0.5431], ["O", 0.0448, 0.9526, 0.3103], ["O", 0.3325, 0.1502, 0.8927], ["O", 0.6266, 0.1157, 0.5734], ["Ga", 0.1555, 0.884, 0.3282], ["O", 0.3852, 0.0553, 0.5711], ["Ga", 0.2825, 0.2604, 0.8643], ["Ga", 0.8331, 0.0867, 0.7858], ["O", 0.3747, 0.0529, 0.7907], ["O", 0.6716, 0.9026, 0.6404], ["Ga", 0.7172, 0.5952, 0.3257], ["O", 0.1354, 0.0458, 0.7606], ["O", 0.2967, 0.5304, 0.4275], ["O", 0.6488, 0.0291, 0.7849], ["O", 0.5276, 0.0254, 0.4715], ["O", 0.6494, 0.9932, 0.2647], ["O", 0.1291, 0.066, 0.5811], ["O", 0.5854, 0.7687, 0.446], ["Ga", 0.2749, 0.9979, 0.8563], ["Ga", 0.2762, 0.5876, 0.3641], ["Ta", 0.5426, 0.4097, 0.669], ["Ga", 0.874, 0.7418, 0.537], ["Ga", 0.0052, 0.6492, 0.7445], ["Ga", 0.8997, 0.8935, 0.3593], ["Ga", 0.3398, 0.1704, 0.7502], ["O", 0.3231, 0.4311, 0.8811], ["O", 0.5178, 0.2948, 0.7218], ["O", 0.8949, 0.9918, 0.2298], ["O", 0.549, 0.5234, 0.434], ["O", 0.432, 0.3344, 0.6059], ["O", 0.0685, 0.5756, 0.5857], ["Ga", 0.4502, 0.5893, 0.4697], ["Ga", 0.4713, 0.9654, 0.8018], ["Ga", 0.6877, 0.0994, 0.3192], ["Ga", 0.0315, 0.9844, 0.82], ["O", 0.8549, 0.6167, 0.5924], ["O", 0.784, 0.6006, 0.4903], ["O", 0.3018, 0.7661, 0.3907], ["O", 0.0195, 0.1228, 0.6535], ["O", 0.7726, 0.9304, 0.3335], ["O", 0.969, 0.2482, 0.8065], ["Ga", 0.614, 0.9414, 0.4349], ["O", 0.5396, 0.4656, 0.3277], ["O", 0.797, 0.061, 0.4441], ["Ga", 0.1946, 0.3396, 0.4613], ["O", 0.0662, 0.8236, 0.5374], ["O", 0.3405, 0.971, 0.3089], ["O", 0.7977, 0.8173, 0.5827], ["O", 0.8127, 0.2322, 0.3613], ["O", 0.9777, 0.8687, 0.655], ["O", 0.417, 0.4942, 0.2333], ["O", 0.4159, 0.2398, 0.2404], ["Ga", 0.0377, 0.0888, 0.2737], ["O", 0.3098, 0.4468, 0.5132], ["Ga", 0.1697, 0.0889, 0.4299], ["O", 0.9969, 0.0411, 0.4015], ["O", 0.8551, 0.8489, 0.4829], ["O", 0.0957, 0.8866, 0.851], ["O", 0.0926, 0.1493, 0.8571], ["O", 0.0234, 0.4463, 0.2621], ["O", 0.2883, 0.8305, 0.5086], ["O", 0.1696, 0.2541, 0.2499], ["Ta", 0.8929, 0.478, 0.6121], ["Ga", 0.7391, 0.7427, 0.772], ["Ga", 0.118, 0.9483, 0.702], ["O", 0.2678, 0.1163, 0.6789], ["O", 0.1561, 0.9082, 0.4013], ["O", 0.8533, 0.9318, 0.8014], ["O", 0.919, 0.5578, 0.6808], ["Ga", 0.1238, 0.6958, 0.534], ["O", 0.5546, 0.6165, 0.5365], ["Ga", 0.2714, 0.489, 0.6737], ["O", 0.8891, 0.2991, 0.6281], ["O", 0.2679, 0.4508, 0.3185], ["O", 0.3931, 0.9256, 0.8686], ["O", 0.0786, 0.6289, 0.4659], ["O", 0.6655, 0.3618, 0.6267], ["Ga", 0.0034, 0.4661, 0.4297], ["O", 0.8104, 0.4939, 0.3296], ["Ga", 0.7145, 0.6917, 0.4457], ["Ga", 0.5479, 0.2271, 0.5804], ["O", 0.093, 0.7259, 0.2955], ["O", 0.5482, 0.2717, 0.405], ["Ga", 0.3107, 0.7908, 0.7037], ["O", 0.5215, 0.8383, 0.5489], ["O", 0.8044, 0.0977, 0.713], ["O", 0.4511, 0.6163, 0.6236], ["O", 0.2308, 0.3701, 0.6177], ["O", 0.8049, 0.7175, 0.3821], ["O", 0.2361, 0.6217, 0.6822], ["O", 0.4661, 0.9256, 0.6713], ["O", 0.4017, 0.7143, 0.3132], ["Ga", 0.7458, 0.4258, 0.4929], ["O", 0.2869, 0.2773, 0.4206], ["Ga", 0.2139, 0.8049, 0.4396], ["Ga", 0.4552, 0.3696, 0.3881], ["O", 0.1572, 0.8091, 0.717], ["O", 0.2954, 0.0738, 0.4754], ["Ga", 0.3517, 0.3497, 0.2814], ["Ga", 0.2172, 0.003, 0.5409], ["Ga", 0.081, 0.4168, 0.7756], ["Ga", 0.4814, 0.1596, 0.4618], ["Ga", 0.4274, 0.481, 0.7771], ["Ga", 0.7172, 0.3286, 0.3689], ["O", 0.031, 0.5413, 0.7856], ["O", 0.4305, 0.8251, 0.7587], ["Ga", 0.2064, 0.2002, 0.6321], ["Ga", 0.4393, 0.1597, 0.2995], ["O", 0.7537, 0.7236, 0.2778], ["O", 0.8833, 0.7207, 0.7446], ["O", 0.6149, 0.2146, 0.3107], ["O", 0.0997, 0.3625, 0.71], ["Ga", 0.9542, 0.2276, 0.6773], ["Ga", 0.3924, 0.4667, 0.575], ["O", 0.5712, 0.2942, 0.512], ["Ga", 0.9897, 0.5534, 0.3122], ["O", 0.4021, 0.4488, 0.7039], ["Ga", 0.8074, 0.1951, 0.5674], ["O", 0.8752, 0.0815, 0.5547], ["O", 0.097, 0.1476, 0.4861], ["Ga", 0.4696, 0.9634, 0.5404], ["O", 0.5967, 0.5936, 0.799], ["Ga", 0.9413, 0.9847, 0.6061], ["O", 0.9924, 0.1887, 0.3221], ["O", 0.6749, 0.5903, 0.6719], ["Ga", 0.9113, 0.0321, 0.4876], ["O", 0.819, 0.4041, 0.4322], ["O", 0.0289, 0.3186, 0.4379], ["Ga", 0.4127, 0.8701, 0.3373], ["Ga", 0.4074, 0.6515, 0.2468], ["O", 0.6455, 0.7985, 0.7305], ["O", 0.2485, 0.6262, 0.2193], ["O", 0.5734, 0.7635, 0.2204], ["Ga", 0.9248, 0.1698, 0.391], ["Ta", 0.7286, 0.8749, 0.2608], ["O", 0.3495, 0.3003, 0.796], ["O", 0.0789, 0.5148, 0.364], ["O", 0.569, 0.9821, 0.3708], ["O", 0.3415, 0.2248, 0.3323], ["O", 0.2701, 0.4988, 0.794], ["H", 0.0993, 0.5135, 0.2394], ["H", 0.5049, 0.5232, 0.2184], ["H", 0.4528, 0.2473, 0.206], ["H", 0.2379, 0.7028, 0.228], ["H", 0.2803, 0.4994, 0.8322], ["H", 0.0498, 0.1993, 0.8409], ["H", 0.3636, 0.8409, 0.8861], ["H", 0.3854, 0.4756, 0.9091]]}, "definitions": "The barrier for holes is the channel's valence edge less the insulator's, and that for electrons is the insulator's conduction edge less the channel's. By our own rule, the glass's valence edge passes over one filled level for every 20 anions, which in oxides usually puts it 0.2 to 0.7 eV under the highest, and with nitrogen can put it further. Its conduction edge passes over up to as many empty levels that are spread over fewer than ten atoms.", "run_times": ["r²SCAN and HSE06 on the channel in our DFT code, 2 runs (3 to 12 atoms): 10 to 58 s each on 16 vCPUs (AMD EPYC).", "melt, quench and vibrations of the glass with PET-MAD, 6 runs (120 atoms): 2,611 to 5,065 s each on 4 vCPUs (AMD EPYC).", "r²SCAN relaxation of the glass in our DFT code, 6 runs (120 atoms): 136 to 478 s each on 16 vCPUs (AMD EPYC, Intel Xeon).", "levels of the glass in our DFT code, once with HSE06 and twice with dielectric-dependent PBE0, 6 runs (120 atoms): 366 to 683 s each on 16 vCPUs (AMD EPYC).", "melt and quench of the film with PET-MAD, 16 runs (152 atoms): 1,790 to 2,991 s each on 4 vCPUs (AMD EPYC).", "relaxation of the sheet on the film with PET-MAD and D3, 16 runs (188 atoms): 511 to 848 s each on 4 vCPUs (AMD EPYC).", "r²SCAN+rVV10 relaxation of the stack in our DFT code, 16 runs (188 atoms): 92 to 250 s each on 16 vCPUs (AMD EPYC, Intel Xeon)."]}